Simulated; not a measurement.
{"formula": "Hf15SiO32", "space_group": "P1", "property": "elastic stiffness", "method": {"name": "r²SCAN, from the stresses under strains of about 1% with the atoms relaxed, at 0 K", "program": "dft", "known_error": "In our tests of r²SCAN on semiconductors and insulators without moments, the bulk modulus was typically 6% from the measured one (167 crystals), and the shear modulus 4%, mostly too high (57)."}, "notes": ["The constants are the independent ones, in Voigt's notation, with x along a and y in the plane of a and b.", "The first three moduli are a polycrystal's, as Hill's means of Reuss's and Voigt's bounds, and they give the sound speeds and the Debye temperature. The hydrostatic bulk modulus is a single crystal's, in the limit of zero pressure. The minimum conductivity is Cahill's estimate of what vibrations alone would carry in the same solid fully disordered, at high temperature, and isn't the crystal's.", "An elastically stable crystal can still have unstable vibrations.", "The values leave out spin–orbit coupling.", "The remaining notes are on the crystal's structure and ground state.", "The gap in r²SCAN is typically 20 to 30% too narrow, by our tests."], "values": {"bulk_modulus_GPa": 196, "shear_modulus_GPa": 90.9, "young_modulus_GPa": 236, "poisson_ratio": 0.3, "elastically_stable": true, "elastic_constants_GPa": {"C11": 351, "C12": 160, "C13": 137, "C22": 266, "C23": 111, "C33": 375, "C44": 96.1, "C55": 97.3, "C66": 84.7, "C14": -6.3, "C15": 3.8, "C16": -1.1, "C24": -11.2, "C25": -11.9, "C26": -6.9, "C34": -17.2, "C35": -23.9, "C36": -27.7, "C45": -20.9, "C46": 1.9, "C56": 5.0}, "density_g_per_cm3": 9.74, "hydrostatic_bulk_modulus_GPa": 191, "bulk_modulus_bounds_GPa": [191, 201], "shear_modulus_bounds_GPa": [87.4, 94.4], "universal_anisotropy_index": 0.46, "bulk_over_shear_modulus": 2.16, "young_moduli_along_x_y_z_GPa": [235, 183, 294], "linear_compressibilities_along_x_y_z_per_TPa": [1.05, 2.52, 1.67], "longitudinal_sound_speed_km_per_s": 5.71, "transverse_sound_speed_km_per_s": 3.06, "mean_sound_speed_km_per_s": 3.41, "debye_temperature_K": 451, "minimum_lattice_thermal_conductivity_W_per_m_K": 1.3}, "structure": {"cell": {"a": 7.356, "b": 7.421, "c": 10.188, "alpha": 84.07, "beta": 82.78, "gamma": 87.62}, "sites": [["Hf", "1a", 0, 0, 0], ["Hf", "1a", -0.0006, 0.0098, 0.5007], ["Hf", "1a", 0.1646, 0.2599, 0.2255], ["Hf", "1a", 0.2062, 0.7185, 0.2236], ["Hf", "1a", 0.2141, 0.7154, 0.7201], ["Hf", "1a", 0.4454, 0.0586, 0.5087], ["Hf", "1a", 0.4576, 0.0509, 0.9974], ["Hf", "1a", 0.4913, 0.5154, 0.4988], ["Hf", "1a", 0.5007, 0.5086, 0.0012], ["Hf", "1a", 0.6674, 0.7605, 0.7286], ["Hf", "1a", 0.6682, 0.7609, 0.2277], ["Hf", "1a", 0.7041, 0.2176, 0.229], ["Hf", "1a", 0.7268, 0.2248, 0.7305], ["Hf", "1a", 0.962, 0.5488, 0.5027], ["Hf", "1a", 0.962, 0.5395, 0.9955], ["Si", "1a", 0.1577, 0.2461, 0.7464], ["O", "1a", 0.0075, 0.2843, 0.609], ["O", "1a", 0.049, 0.8039, 0.3862], ["O", "1a", 0.0609, 0.7846, 0.8911], ["O", "1a", 0.1051, 0.4745, 0.3293], ["O", "1a", 0.1157, 0.4488, 0.814], ["O", "1a", 0.1955, 0.9807, 0.6357], ["O", "1a", 0.1987, 0.9925, 0.1304], ["O", "1a", 0.2229, 0.5163, 0.084], ["O", "1a", 0.2234, 0.5736, 0.5607], ["O", "1a", 0.2428, 0.1093, 0.3911], ["O", "1a", 0.2459, 0.1166, 0.8811], ["O", "1a", 0.3737, 0.2655, 0.6462], ["O", "1a", 0.4224, 0.6547, 0.3251], ["O", "1a", 0.4227, 0.6527, 0.8322], ["O", "1a", 0.4414, 0.2481, 0.1382], ["O", "1a", 0.4709, 0.7755, 0.0837], ["O", "1a", 0.4828, 0.7824, 0.5898], ["O", "1a", 0.5519, 0.2968, 0.3998], ["O", "1a", 0.5676, 0.2931, 0.8959], ["O", "1a", 0.6005, 0.975, 0.3344], ["O", "1a", 0.6185, 0.974, 0.8332], ["O", "1a", 0.6974, 0.4808, 0.6335], ["O", "1a", 0.7011, 0.4907, 0.1359], ["O", "1a", 0.7207, 0.0497, 0.5872], ["O", "1a", 0.7249, 0.0194, 0.0874], ["O", "1a", 0.7443, 0.613, 0.3932], ["O", "1a", 0.7503, 0.6016, 0.889], ["O", "1a", 0.9171, 0.167, 0.3364], ["O", "1a", 0.9313, 0.7555, 0.635], ["O", "1a", 0.9439, 0.152, 0.8278], ["O", "1a", 0.943, 0.7442, 0.133], ["O", "1a", 0.9701, 0.2688, 0.086]], "relaxed_in": "r²SCAN", "starting_structure": "a calculated one from the Open Quantum Materials Database"}, "ground_state": {"method": "r²SCAN", "program": "dft", "energy_above_hull_meV_per_atom": 52, "magnetic_order": "none"}, "run_times": {"this_property": ["r²SCAN relaxation in a fixed cell for the elastic constants, 7 runs (48 atoms, 36 k-points): from 97 s to 3.0 min (both of those: 6 steps) on 16 vCPUs, summing to 17 min.", "r²SCAN relaxation in a fixed cell for the elastic constants, 6 runs (48 atoms, 36 k-points): from 7 s (5 steps) to 7 s (6 steps) on one H100 GPU, summing to 42 s.", "Together these used 4.5 vCPU-hours and 42 s of an H100."]}}